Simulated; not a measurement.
{"kind": "the pinning of a ferroelectric domain wall by a point defect", "material": "AlN", "phase": "wurtzite (P6₃mc), whose non-polar parent has flat hexagonal layers. That phase is assumed, and needn't be the stable one, nor switch in practice", "condition": "on its own relaxed lattice", "wall": "180° wall on (10-10), the zigzag inversion boundary IDB*", "defect": "Cd in place of Al, with a charge of −1", "site": "at (0.333, 0.667, 0) of the non-polar parent's cell", "method": "Plane-wave PAW DFT at 0 K, with no applied field and no zero-point energy, in our DFT code, whose builds are named with the runs below. The main method is r²SCAN+rVV10, on whose forces the structures were relaxed. The periodic cell has 216 sites and two walls, and is 24 Å long. Its vectors are held at the clean cell's, midway through a step. The defect repeats every 9.3 Å along the wall, one to 93 Å², and every energy is for that area. A uniform background balances its charge, with no correction. Its images make a charged sheet, whose field can attract a wall that is more polarisable than a domain. One wall was put at 4 places, 2.7 Å apart. At each, the defect began on its own site, wherever the switching had carried that, and its diffusion wasn't searched. Deep in a domain the defect lies 7.2 Å or more from either wall. Each time DFT relaxed it, the learned potential PET-MAD then relaxed 11 shaken copies, and DFT tried the lowest other forms that it found, and those from the wall's other places, if any. A wall's stated distance leaves out any slide or lean of under a fifth of a step. At its lowest place, the host's moves and any empty site count from a clean cell whose wall lies only about there, which can shift them by 0.1 Å or more. A climbing elastic band joins each place to the next. It began on the clean wall's path, and on another too where PET-MAD found a lower one from other orders of the moving rows. The wall was held flat, so that all the rows of atoms in one plane reverse together, and PET-MAD proposed the band's steps. A wall that moves row by row meets lower barriers. The values in r²SCAN, PBEsol, LDA and HSE06 are single points on the main method's structures, stretched to each one's own lattice, which tend to agree better than separate relaxations would. Our DFT code's energies are on a shifted 2×2×1 k-mesh, at a cutoff of 540 eV (510 in HSE06). Its search for lower electronic states was on for each of those points, which were closed shells, without spin.", "numerical_checks": "For 55 cases in AlN, GaN and ZnO, a cell of 1.5 or 2 times the area, with longer columns, changed 54 bindings by 0.012 eV on average (7% of their mean size, and 0.15 eV at most, though some under 0.04 eV rose by half or more), and one by 0.22 eV, or 46% (GaN's N vacancy with a charge of +3, which took another form in the wider cell). But the barrier through the defect, less the clean wall's, fell in 46 of the 47 that have one, on average by about 100% of its mean size, and in nine enough to change its sign. For three defects in PbTiO₃, at 2.25 times the area, those two changes were 27% and 87%. For six at HfO₂'s Pbca wall, at twice the area, they were 7% and 104%, and for a charged vacancy the second changed sign. At another of HfO₂'s (010) walls three bindings fell by 8 to 38%, most for a charged vacancy that had held the wall partway through a step. So barriers, and such bindings, hold only for the cell that is named. Other walls of fluorites, and the niobates, hadn't been compared so. In 16 cases VASP's bindings on the same structures differed by 4% on average. Three times as many shaken copies changed none of 15 defects in AlN, HfO₂ and PbTiO₃ by over 1 meV, but shakes can miss a lower form altogether. Only fluorites can have had such starts, and the method says if they did. ", "series": ["The 180° wall on (10-10), the zigzag inversion boundary IDB*, in AlN, on its own relaxed lattice, with a defect at (0.333, 0.667, 0) of the non-polar parent's cell, in a supercell of 216 sites, changing the defect"], "lab_check": "No measured barrier or binding energy was found, nor any directly measured wall energy, so those are unchecked. The main method met five of six marks on walls' structure and gap, which were set beforehand. At GaN's (10-10) wall one domain's Ga layers lie 7.5 pm along c from the other's N layers, against a measured 8 ± 1 (7% less), and the wall expands by 4.7 pm, against 0 ± 4, which is the miss (1.7% of the planes' spacing; Labat et al., doi:10.1021/acsnano.5b03857). That plane is lower than (11-20), as is seen. The gap there is unchanged within 0.4%, where luminescence suggests a fall of 0.55% (arXiv:1607.04036). That met its mark only barely, so small changes of a gap shouldn't be trusted. In GaN with 31% Sc, the steps between facing columns are 2% larger for the metals, and 15% smaller for N, than those imaged in a film that its authors modelled at that share (arXiv:2312.08645).", "frame": "The wall lies in the xy plane, with the domain A above it and B below, and a step moves it upwards, so that B grows. From the non-polar parent, A's cations are shifted against its anions towards +x, and B's towards −x, and at a 90° wall both towards +z as well. A row is a line of atoms along x.", "meanings": "The binding energy is how far the lowest of the wall's places lies below the defect deep in the domain that it prefers. It's about zero or negative for a defect that repels the wall. The highest climb is the largest rise from any place to a later one as the wall passes, where steps beyond those calculated are taken to have the clean barrier.", "binding_energy_eV": {"r²SCAN+rVV10": 0.049, "r²SCAN": 0.05, "PBEsol": 0.038, "LDA": 0.038, "HSE06": 0.046}, "energy_deep_in_B_less_that_deep_in_A_eV": {"r²SCAN+rVV10": 0.0, "r²SCAN": 0.0, "PBEsol": 0.0, "LDA": 0.0, "HSE06": 0.0}, "clean_wall's_barrier_eV": {"r²SCAN+rVV10": 3.109, "r²SCAN": 3.11, "PBEsol": 2.868, "LDA": 2.976, "HSE06": 3.071}, "barrier_of_the_step_through_the_defect_upwards_and_downwards_eV": {"r²SCAN+rVV10": [3.578, 3.285], "r²SCAN": [3.59, 3.306], "PBEsol": [3.295, 3.012], "LDA": [3.397, 3.113], "HSE06": [3.554, 3.273]}, "highest_climb_to_pass_the_defect_upwards_and_downwards_eV": {"r²SCAN+rVV10": [3.613, 3.564], "r²SCAN": [3.632, 3.581], "PBEsol": [3.308, 3.27], "LDA": [3.416, 3.377], "HSE06": [3.583, 3.537]}, "agreement": "The methods agree on the sign of the defect's binding energy to the wall, and span 24% of the largest value. The methods agree on the sign of the barrier of the step through the defect, as the mean of its two directions, less the clean wall's, and span 19% of the largest value. The methods agree on the sign of the highest climb to pass the defect, in the harder direction, less the clean wall's barrier, and span 16% of the largest value.", "as_the_wall_passes": {"states": ["defect deep in A", "wall 3.6 Å below the defect", "top of band 1", "wall 0.9 Å below the defect", "top of band 2", "wall 1.8 Å above the defect", "top of band 3", "wall 4.5 Å above the defect", "defect deep in B"], "energies_eV": {"r²SCAN+rVV10": [0.0, -0.049, 3.39, -0.014, 3.564, 0.279, 3.144, 0.016, 0.0], "r²SCAN": [0.0, -0.05, 3.393, -0.008, 3.581, 0.276, 3.141, 0.017, 0.0], "PBEsol": [0.0, -0.038, 3.125, -0.025, 3.27, 0.258, 2.905, 0.014, 0.0], "LDA": [0.0, -0.038, 3.236, -0.019, 3.377, 0.264, 3.015, 0.015, 0.0], "HSE06": [0.0, -0.046, 3.347, -0.017, 3.537, 0.264, 3.098, 0.016, 0.0]}}, "in_r²SCAN+rVV10": {"clean_wall_energy_mJ_per_m2": 257, "single_domain": {"lattice_Å": {"a": 3.104, "c": 4.973}, "change_of_polarisation_as_the_wall_passes_by_Berry_phases_µC_per_cm2": 269.7}, "deep_in_A": {"Cd in place of Al": {"distances_to_the_nearest_counter_ions_Å": [2.16, 2.16, 2.16, 2.18, 3.1], "Bader_charge": 0.96}, "furthest_move_of_a_host_atom": "N, by 0.30 Å"}, "deep_in_B": {"Cd in place of Al": {"distances_to_the_nearest_counter_ions_Å": [2.16, 2.16, 2.16, 2.18, 3.1], "Bader_charge": 0.96}, "furthest_move_of_a_host_atom": "N, by 0.30 Å"}, "at_the_lowest_of_the_wall's_places": {"Cd in place of Al": {"distances_to_the_nearest_counter_ions_Å": [2.15, 2.15, 2.18, 2.18, 3.1], "Bader_charge": 0.96}, "furthest_move_of_a_host_atom": "N, by 0.30 Å"}}, "from_the_last_filled_level_to_the_first_empty_one_on_the_k-mesh_deep_in_A_deep_in_B_and_at_the_lowest_place_eV": {"about": "The charged sheet bends the bands across this cell, which can narrow these by 1 eV or more, and in a squat cell its images can widen them. So they're neither the crystal's gap nor a lone defect's level.", "r²SCAN+rVV10": [4.62, 4.61, 4.62], "HSE06": [5.38, 5.37, 5.38], "with_the_walls_and_no_defect": {"r²SCAN+rVV10": 5.5, "HSE06": 6.26}}, "structure_in_r²SCAN+rVV10": {"about": "The atoms within 3.9 Å of the defect at the lowest of the wall's places, in Å from it.", "atoms": ["Cd 0.000 0.000 0.000", "N -0.703 1.749 1.044", "N -0.703 -1.749 1.044", "N -0.715 0.000 -2.054", "N 2.177 0.000 0.013", "Al 2.515 0.000 -1.799", "Al 2.510 1.562 0.921", "Al 2.510 -1.562 0.921", "N -3.103 0.000 0.016", "Al -0.037 1.558 -2.684", "Al -0.037 -1.558 -2.684", "Al -0.025 3.113 0.039", "Al -0.025 -3.113 0.039", "Al -2.535 0.000 -1.810", "Al -2.536 1.570 0.929", "Al -2.536 -1.571 0.928", "Al -0.029 -1.576 2.731", "Al -0.029 1.576 2.731", "N 1.895 1.550 -2.662", "N 1.895 -1.550 -2.662", "N 1.880 3.100 0.020", "N 1.880 -3.100 0.020", "N -0.611 3.101 -1.779", "N -0.611 -3.101 -1.779", "N 1.879 -1.556 2.715", "N 1.879 1.557 2.715", "N -0.605 0.000 3.622"]}, "run_times": ["r²SCAN+rVV10 relaxation of the unit cell in our DFT code, with starts or steps proposed by the learned potential PET-MAD, and its Berry phases (4 atoms): 26 s on 8 vCPUs (AMD EPYC).", "r²SCAN+rVV10 relaxations and elastic bands of a clean wall in our DFT code, with starts or steps proposed by the learned potential PET-MAD (36 atoms): 259 s on 8 vCPUs (AMD EPYC).", "r²SCAN+rVV10 single points in our DFT code, with a search for lower electronic states, 2 runs (36 to 216 atoms): 39 to 346 s each on 8 vCPUs (AMD EPYC).", "r²SCAN+rVV10 relaxations and elastic bands of the clean wall in the defect's cell, in our DFT code, with starts or steps proposed by the learned potential PET-MAD (216 atoms): 1,138 s on 16 vCPUs (AMD EPYC).", "r²SCAN+rVV10 relaxations of the defect with the wall at one place, in our DFT code, with starts or steps proposed by the learned potential PET-MAD, 6 runs (216 atoms): 125 to 189 s each on 16 vCPUs (AMD EPYC, Intel Xeon 6975P-C, Intel Xeon Platinum 8488C).", "r²SCAN+rVV10 relaxations in our DFT code, where the defect's forms at the wall's places differed, from each other's: 10 s on 16 vCPUs (Intel Xeon).", "r²SCAN+rVV10 elastic bands of one step of the wall, in our DFT code, with starts or steps proposed by the learned potential PET-MAD, 3 runs (216 atoms): 1,107 to 2,829 s each on 16 vCPUs (AMD EPYC, Intel Xeon, Intel Xeon Platinum 8259CL).", "r²SCAN relaxation of the unit cell in our DFT code, with starts or steps proposed by the learned potential PET-MAD, and its Berry phases (4 atoms): 22 s on 8 vCPUs (AMD EPYC).", "r²SCAN single points in our DFT code, with a search for lower electronic states (216 atoms): 166 s on 8 vCPUs (AMD EPYC).", "PBEsol relaxation of the unit cell in our DFT code, with starts or steps proposed by the learned potential PET-MAD, and its Berry phases (4 atoms): 20 s on 8 vCPUs (AMD EPYC).", "PBEsol single points in our DFT code, with a search for lower electronic states (216 atoms): 149 s on 8 vCPUs (AMD EPYC).", "LDA relaxation of the unit cell in our DFT code, with starts or steps proposed by the learned potential PET-MAD, and its Berry phases (4 atoms): 17 s on 8 vCPUs (AMD EPYC).", "LDA single points in our DFT code, with a search for lower electronic states (216 atoms): 111 s on 8 vCPUs (AMD EPYC).", "HSE06 relaxation of the unit cell in our DFT code, with starts or steps proposed by the learned potential PET-MAD (4 atoms): 19 s on 8 vCPUs (AMD EPYC).", "HSE06 single points in our DFT code, with a search for lower electronic states (216 atoms): 57 s on one H200.", "r²SCAN+rVV10 single points in our DFT code, with a search for lower electronic states (216 atoms): 292 s on 16 vCPUs (AMD EPYC).", "r²SCAN single points in our DFT code, with a search for lower electronic states (216 atoms): 483 s on 16 vCPUs (Intel Xeon).", "PBEsol single points in our DFT code, with a search for lower electronic states (216 atoms): 612 s on 16 vCPUs (Intel Xeon).", "LDA single points in our DFT code, with a search for lower electronic states (216 atoms): 439 s on 16 vCPUs (AMD EPYC 9755).", "HSE06 single points in our DFT code, with a search for lower electronic states (216 atoms): 4,865 s on 16 vCPUs (Intel Xeon)."]}